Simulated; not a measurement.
{"material": "LaScO₃/KTa₀.₇₅Nb₀.₂₅O₃ on DyScO₃(001)", "family": "junctions of perovskite oxides", "design": {"substrate": "DyScO3", "face": "001", "first": "LaScO3", "second": "KTa0.75Nb0.25O3"}, "junction": "LaScO₃/KTa₀.₇₅Nb₀.₂₅O₃ on DyScO₃(001)", "structure": "perovskite", "substrate": "DyScO₃", "face": "(001)", "method": {"program": "dft", "version": "0.2.0 for most permittivities and relaxations of superlattices", "settings": "PAW at 520 eV. Each layer is relaxed in r²SCAN as a strained bulk crystal. Its band edges are those of a dielectric-dependent hybrid, which is PBE0 with its share of exact exchange set once to the inverse of the layer's electronic permittivity in r²SCAN. r²SCAN adds the shifts from a finer k-mesh and from spin–orbit coupling. The potentials at the atoms of an r²SCAN superlattice line up the two layers, whose middles are held while the interfaces relax, and the barriers are the mean of its two interfaces'."}, "check_against_measurements": {"summary": "The barrier for holes was compared with five measured junctions (Schafranek et al., 2011; Treske et al., 2015; Baniecki et al., 2017; Kim et al., 2019; Hoffmann et al., 2026), which are too few for a verdict. Two of the five are photoemission values that their authors think 0.3 and 0.4 eV too small, and two more junctions were left out since laboratories disagree. Its mean error was 0.58 eV in a value, more than the measured values' mean size of 0.34 eV, and 0.43 eV in a change between two junctions, which beats predicting no change (0.73 eV) only through one of the five. Two barriers calculated as 1.1 eV were measured as 0.16 and 0.30 eV, and one calculated as −0.54 eV as 0.15 eV. HSE06, which hadn't been chosen beforehand, did better on the same five, with 0.37 eV in a value and 0.16 eV in a change. The barrier for electrons did worse than predicting no change, with a mean error of 1.2 eV on six junctions, whose values were derived from valence offsets and gaps, or from tunnelling fits that their authors call underestimates (Kim et al., 2017 and 2019; Cho et al., 2021). Alloys and the gaps are unchecked.", "properties": {"barrier for holes": {"bar": "missed, with too few cases, an error in a change of 0.43 eV, against a bar of 0.35 and 0.73 for predicting no change, and an error in a value of 0.58 eV, against a bar of 0.17", "least_change_taken_as_resolved": "0.75 eV"}}, "failed": {"barrier for electrons": "an error in a change of 0.83 eV, against a bar of 0.13 and 0.27 for predicting no change"}}, "warnings": "An alloy is one small ordered cell, the interfaces are undoped, and the atoms don't vibrate. Whether a layer could be grown, or would relax its strain, separate or take another structure, is untested. Each bulk layer keeps a centre of inversion, so a ferroelectric is calculated unpolarised. The superlattice's free planes can polarise. In five junctions with a titanate, barring their moves in the plane changed the r²SCAN line-up by up to 0.05 eV. Relaxed in the DFT code's r²SCAN, eleven alloys' lattice constants lay from 0.1% below to 0.8% above the interpolated ones, so an alloy's strains can be out by that much. Two B cations in equal amounts are in rock-salt order, whose gap may be far from a random alloy's. The layers share an AO plane at one interface and a BO₂ plane at the other, and the barriers are the mean of the two. Those planes leave no charge even where the cations' valences differ, so any electron gas is left out.", "definitions": "The barrier for electrons is the second layer's conduction edge less the first's, and that for holes is the first's valence edge less the second's. Of the four methods, the last is the result, and the only one that the check against measurements speaks of. The substrate only sets the lattice in the plane. Strain is positive under tension, against a lattice that in an alloy is interpolated linearly between calculated ones.", "barriers_from_the_first_layer_into_the_second_eV": {"r²SCAN": {"electrons": -2.406, "holes": 0.261}, "HSE06": {"electrons": -2.798, "holes": 0.252}, "dielectric-dependent hybrid": {"electrons": -2.792, "holes": 0.147}, "that hybrid with spin–orbit coupling": {"electrons": -2.849, "holes": 0.151}}, "calculated_alignment": "staggered (type II)", "layers": [{"material": "LaScO₃", "is_an_ordered_model_of_an_alloy": false, "strains_along_the_cell_vectors_in_the_plane_percent": [-2.9, -2.9], "principal_strains_in_the_plane_percent": [-2.9, -2.9], "strain_along_the_growth_percent": 2.51, "mean_bonds_A": {"Sc–O": 2.08}, "mean_B_O_B_angles_degrees": {"in the plane": 147.7, "across the plane": 151.8}, "electronic_permittivity_r2scan": 4.66, "share_of_exact_exchange": 0.215, "orbitals_of_the_edges_r2scan": {"valence": {"O 2p": 0.958, "Sc 3p": 0.005, "La 5p": 0.011, "La 5d": 0.019, "La 4f": 0.006}, "conduction": {"O 2p": 0.029, "Sc 3d": 0.633, "La 5d": 0.12, "La 4f": 0.216}}, "gap_eV": {"r²SCAN": 4.498, "HSE06": 5.824, "dielectric-dependent hybrid": 6.212, "that hybrid with spin–orbit coupling": 6.212}, "structure_before_relaxing_A": {"symbols": ["O", "O", "O", "O", "O", "O", "O", "O", "O", "O", "O", "O", "Sc", "Sc", "Sc", "Sc", "La", "La", "La", "La"], "cell": [[5.567, 0.0, 0.0], [0.0, 5.567, 0.0], [0.0, 0.0, 8.25119]], "positions": [[1.252575, 1.530925, -0.206297], [4.036075, 1.252575, 0.206297], [1.530925, 4.314425, -0.206297], [4.314425, 4.036075, 0.206297], [0.278326, 0.0, 2.062798], [2.505174, 2.7835, 2.062798], [1.252575, 1.530925, 4.331892], [4.036075, 1.252575, 3.919298], [1.530925, 4.314425, 4.331892], [4.314425, 4.036075, 3.919298], [-0.278326, 0.0, 6.188393], [3.061826, 2.7835, 6.188393], [0.0, 0.0, 0.0], [2.7835, 2.7835, 0.0], [0.0, 0.0, 4.125595], [2.7835, 2.7835, 4.125595], [2.7835, 0.0, 2.062798], [0.0, 2.7835, 2.062798], [2.7835, 0.0, 6.188393], [0.0, 2.7835, 6.188393]]}, "structure_after_relaxing_A": {"symbols": ["O", "O", "O", "O", "O", "O", "O", "O", "O", "O", "O", "O", "Sc", "Sc", "Sc", "Sc", "La", "La", "La", "La"], "cell": [[5.567, 0.0, 0.0], [0.0, 5.567, 0.0], [0.0, 0.0, 8.310597]], "positions": [[1.124443, 1.661438, 7.885599], [3.907943, 1.122062, 0.424998], [1.659057, 4.444938, 7.885599], [4.442557, 3.905562, 0.424998], [0.506099, 0.13057, 2.077649], [2.277401, 2.91407, 2.077649], [1.124443, 1.661438, 4.580296], [3.907943, 1.122062, 3.730301], [1.659057, 4.444938, 4.580296], [4.442557, 3.905562, 3.730301], [5.060901, -0.13057, 6.232948], [3.289599, 2.65293, 6.232948], [0.0, -0.0, 0.0], [2.7835, 2.7835, 0.0], [-0.0, -0.0, 4.155298], [2.7835, 2.7835, 4.155298], [2.846686, -0.208468, 2.077649], [-0.063186, 2.575032, 2.077649], [2.720314, 0.208468, 6.232948], [0.063186, 2.991968, 6.232948]]}}, {"material": "KTa₀.₇₅Nb₀.₂₅O₃", "is_an_ordered_model_of_an_alloy": true, "strains_along_the_cell_vectors_in_the_plane_percent": [-1.38, -1.38], "principal_strains_in_the_plane_percent": [-1.38, -1.38], "strain_along_the_growth_percent": 0.53, "mean_bonds_A": {"Ta–O": 1.981, "Nb–O": 1.982}, "mean_B_O_B_angles_degrees": {"in the plane": 180.0, "across the plane": 180.0}, "electronic_permittivity_r2scan": 5.06, "share_of_exact_exchange": 0.197, "orbitals_of_the_edges_r2scan": {"valence": {"O 2p": 1.0}, "conduction": {"Ta 5d": 0.444, "Nb 4d": 0.551}}, "gap_eV": {"r²SCAN": 2.353, "HSE06": 3.278, "dielectric-dependent hybrid": 3.566, "that hybrid with spin–orbit coupling": 3.514}, "structure_before_relaxing_A": {"symbols": ["O", "O", "O", "O", "O", "O", "O", "O", "O", "O", "O", "O", "Ta", "Ta", "Ta", "Nb", "K", "K", "K", "K"], "cell": [[5.567, 0.0, 0.0], [0.0, 5.567, 0.0], [0.0, 0.0, 8.049924]], "positions": [[1.252575, 1.530925, -0.201254], [4.036075, 1.252575, 0.201254], [1.530925, 4.314425, -0.201254], [4.314425, 4.036075, 0.201254], [0.278342, 0.0, 2.012481], [2.505158, 2.7835, 2.012481], [1.252575, 1.530925, 4.226216], [4.036075, 1.252575, 3.823708], [1.530925, 4.314425, 4.226216], [4.314425, 4.036075, 3.823708], [-0.278342, 0.0, 6.037443], [3.061842, 2.7835, 6.037443], [0.0, 0.0, 0.0], [2.7835, 2.7835, 0.0], [0.0, 0.0, 4.024962], [2.7835, 2.7835, 4.024962], [2.7835, 0.0, 2.012481], [0.0, 2.7835, 2.012481], [2.7835, 0.0, 6.037443], [0.0, 2.7835, 6.037443]]}, "structure_after_relaxing_A": {"symbols": ["O", "O", "O", "O", "O", "O", "O", "O", "O", "O", "O", "O", "Ta", "Ta", "Ta", "Nb", "K", "K", "K", "K"], "cell": [[5.567, 0.0, 0.0], [0.0, 5.567, 0.0], [6e-06, 3.5e-05, 8.025058]], "positions": [[1.391276, 1.391493, 8.025047], [4.175544, 1.391271, 2.1e-05], [1.391462, 4.175764, 8.025036], [4.17573, 4.175542, 1.1e-05], [2.9e-05, 6e-06, 2.00729], [2.783494, 2.783504, 2.00342], [1.39155, 1.391636, 4.012544], [4.175385, 1.391565, 4.012514], [1.391621, 4.175471, 4.012544], [4.175455, 4.175399, 4.012514], [5.566977, 3e-05, 6.017767], [2.783512, 2.783532, 6.021638], [0.0, -0.0, 0.0], [2.7835, 2.7835, 0.0], [3e-06, 1.8e-05, 4.012529], [2.783503, 2.783518, 4.012529], [2.783508, 8e-06, 2.009048], [1.3e-05, 2.783519, 2.009045], [2.783498, 2.7e-05, 6.01601], [-7e-06, 2.783516, 6.016013]]}}], "superlattice": {"thicknesses_A": {"KTa₀.₇₅Nb₀.₂₅O₃": 22.1, "LaScO₃": 27.0}, "atoms_held": [1, 3, 6, 8, 11, 14, 17, 20, 23, 26, 29, 31, 34, 36, 39, 42, 45, 48, 51, 53, 56, 59, 63, 66, 70, 73, 76, 79, 82, 85, 89, 92, 95, 98, 102, 105, 108, 111, 115, 118], "structure_before_relaxing_A": {"symbols": ["O", "O", "O", "O", "O", "O", "O", "O", "O", "O", "O", "O", "O", "O", "O", "O", "O", "O", "O", "O", "O", "O", "O", "O", "O", "O", "O", "O", "O", "O", "O", "O", "O", "Ta", "Ta", "Ta", "Ta", "Ta", "Ta", "Ta", "Ta", "Nb", "Nb", "Nb", "K", "K", "K", "K", "K", "K", "K", "K", "K", "K", "K", "O", "O", "O", "O", "O", "O", "O", "O", "O", "O", "O", "O", "O", "O", "O", "O", "O", "O", "O", "O", "O", "O", "O", "O", "O", "O", "O", "O", "O", "O", "O", "O", "O", "O", "O", "O", "O", "O", "O", "Sc", "Sc", "Sc", "Sc", "Sc", "Sc", "Sc", "Sc", "Sc", "Sc", "Sc", "Sc", "Sc", "La", "La", "La", "La", "La", "La", "La", "La", "La", "La", "La", "La", "La"], "cell": [[5.567, 0.0, 0.0], [0.0, 5.567, 0.0], [1.6e-05, 9.6e-05, 49.07835]], "positions": [[1.391287, 1.391554, 49.078339], [1.391276, 1.391493, 8.025047], [1.391282, 1.391528, 16.050105], [4.17555, 1.391306, 8.025079], [4.175556, 1.391341, 16.050137], [1.391473, 4.175825, 49.078328], [1.391462, 4.175764, 8.025036], [1.391468, 4.175799, 16.050094], [4.175736, 4.175577, 8.025069], [4.175742, 4.175612, 16.050127], [2.9e-05, 6e-06, 2.00729], [3.5e-05, 4.1e-05, 10.032348], [4.1e-05, 7.6e-05, 18.057406], [2.783494, 2.783504, 2.00342], [2.7835, 2.783539, 10.028478], [2.783506, 2.783574, 18.053536], [1.39155, 1.391636, 4.012544], [1.391556, 1.391671, 12.037602], [1.391562, 1.391706, 20.06266], [4.175385, 1.391565, 4.012514], [4.175391, 1.3916, 12.037572], [4.175397, 1.391635, 20.06263], [1.391621, 4.175471, 4.012544], [1.391627, 4.175506, 12.037602], [1.391633, 4.175541, 20.06266], [4.175455, 4.175399, 4.012514], [4.175461, 4.175434, 12.037572], [4.175467, 4.175469, 20.06263], [5.566977, 3e-05, 6.017767], [5.566983, 6.5e-05, 14.042825], [2.783512, 2.783532, 6.021638], [2.783518, 2.783567, 14.046696], [2.783524, 2.783602, 22.071754], [0.0, -0.0, 0.0], [6e-06, 3.5e-05, 8.025058], [1.2e-05, 7e-05, 16.050116], [2.783506, 2.783535, 8.025058], [2.783512, 2.78357, 16.050116], [3e-06, 1.8e-05, 4.012529], [9e-06, 5.3e-05, 12.037587], [1.5e-05, 8.8e-05, 20.062645], [2.783503, 2.783518, 4.012529], [2.783509, 2.783553, 12.037587], [2.783515, 2.783588, 20.062645], [2.783508, 8e-06, 2.009048], [2.783514, 4.3e-05, 10.034106], [2.78352, 7.8e-05, 18.059164], [1.3e-05, 2.783519, 2.009045], [1.9e-05, 2.783554, 10.034103], [2.5e-05, 2.783589, 18.059161], [2.783498, 2.7e-05, 6.01601], [2.783504, 6.2e-05, 14.041068], [5.566993, 2.783516, 6.016013], [5.566999, 2.783551, 14.041071], [5.567005, 2.783586, 22.066129], [1.12446, 1.661534, 23.721561], [1.12446, 1.661534, 32.032158], [1.12446, 1.661534, 40.342755], [3.90796, 1.122158, 24.571557], [3.90796, 1.122158, 32.882154], [3.90796, 1.122158, 41.192751], [3.907943, 1.122062, 0.424998], [1.659073, 4.445034, 23.721561], [1.659074, 4.445034, 32.032158], [1.659074, 4.445034, 40.342755], [4.442574, 3.905658, 24.571557], [4.442574, 3.905658, 32.882154], [4.442574, 3.905658, 41.192751], [4.442557, 3.905562, 0.424998], [0.506116, 0.130666, 26.224208], [0.506116, 0.130666, 34.534805], [0.506116, 0.130666, 42.845402], [2.277418, 2.914166, 26.224208], [2.277418, 2.914166, 34.534805], [2.277418, 2.914166, 42.845402], [1.12446, 1.661534, 28.726855], [1.12446, 1.661534, 37.037452], [1.12446, 1.661534, 45.348049], [3.90796, 1.122158, 27.87686], [3.90796, 1.122158, 36.187457], [3.90796, 1.122158, 44.498054], [1.659074, 4.445034, 28.726855], [1.659074, 4.445034, 37.037452], [1.659074, 4.445034, 45.348049], [4.442574, 3.905658, 27.87686], [4.442574, 3.905658, 36.187457], [4.442574, 3.905658, 44.498054], [5.060918, 5.436526, 22.06891], [5.060918, 5.436526, 30.379507], [5.060918, 5.436526, 38.690104], [5.060918, 5.436526, 47.000701], [3.289616, 2.653026, 30.379507], [3.289616, 2.653026, 38.690104], [3.289616, 2.653026, 47.000701], [1.7e-05, 9.6e-05, 24.146559], [1.7e-05, 9.6e-05, 32.457156], [1.7e-05, 9.6e-05, 40.767753], [2.783516, 2.783596, 24.146559], [2.783516, 2.783596, 32.457156], [2.783516, 2.783596, 40.767753], [2.7835, 2.7835, 0.0], [1.7e-05, 9.6e-05, 28.301857], [1.7e-05, 9.6e-05, 36.612454], [1.7e-05, 9.6e-05, 44.923051], [2.783516, 2.783596, 28.301857], [2.783516, 2.783596, 36.612454], [2.783516, 2.783596, 44.923051], [2.846702, 5.358628, 26.224208], [2.846702, 5.358628, 34.534805], [2.846702, 5.358628, 42.845402], [5.50383, 2.575128, 26.224208], [5.50383, 2.575128, 34.534805], [5.50383, 2.575128, 42.845402], [2.72033, 0.208564, 22.06891], [2.72033, 0.208564, 30.379507], [2.72033, 0.208564, 38.690104], [2.72033, 0.208564, 47.000701], [0.063203, 2.992064, 30.379507], [0.063203, 2.992064, 38.690104], [0.063203, 2.992064, 47.000701]]}, "structure_after_relaxing_A": {"symbols": ["O", "O", "O", "O", "O", "O", "O", "O", "O", "O", "O", "O", "O", "O", "O", "O", "O", "O", "O", "O", "O", "O", "O", "O", "O", "O", "O", "O", "O", "O", "O", "O", "O", "Ta", "Ta", "Ta", "Ta", "Ta", "Ta", "Ta", "Ta", "Nb", "Nb", "Nb", "K", "K", "K", "K", "K", "K", "K", "K", "K", "K", "K", "O", "O", "O", "O", "O", "O", "O", "O", "O", "O", "O", "O", "O", "O", "O", "O", "O", "O", "O", "O", "O", "O", "O", "O", "O", "O", "O", "O", "O", "O", "O", "O", "O", "O", "O", "O", "O", "O", "O", "Sc", "Sc", "Sc", "Sc", "Sc", "Sc", "Sc", "Sc", "Sc", "Sc", "Sc", "Sc", "Sc", "La", "La", "La", "La", "La", "La", "La", "La", "La", "La", "La", "La", "La"], "cell": [[5.567, 0.0, 0.0], [0.0, 5.567, 0.0], [1.6e-05, 9.6e-05, 49.07835]], "positions": [[1.203387, 1.498012, 48.629148], [1.391276, 1.391493, 8.025047], [1.386977, 1.393114, 16.027329], [4.17555, 1.391306, 8.025079], [4.172873, 1.398491, 16.07028], [1.49564, 4.37108, 48.617718], [1.391462, 4.175764, 8.025036], [1.382693, 4.177203, 16.028681], [4.175736, 4.175577, 8.025069], [4.167617, 4.182015, 16.069084], [0.125342, 0.012008, 1.952455], [3.5e-05, 4.1e-05, 10.032348], [0.054419, 0.006213, 18.05522], [2.69133, 2.791855, 2.067875], [2.7835, 2.783539, 10.028478], [2.701299, 2.790604, 18.048734], [1.390177, 1.381494, 4.049107], [1.391556, 1.391671, 12.037602], [1.354665, 1.420107, 20.212023], [4.189219, 1.383985, 3.975419], [4.175391, 1.3916, 12.037572], [4.070941, 1.306212, 19.972302], [1.382834, 4.179334, 4.048537], [1.391627, 4.175506, 12.037602], [1.480102, 4.290258, 20.227178], [4.185285, 4.188134, 3.975196], [4.175461, 4.175434, 12.037572], [4.243796, 4.110124, 19.954998], [5.551908, 0.000516, 6.016217], [5.566983, 6.5e-05, 14.042825], [2.798306, 2.78433, 6.04293], [2.783518, 2.783567, 14.046696], [2.979271, 2.727237, 21.988247], [-0.043256, 0.016138, 0.027647], [6e-06, 3.5e-05, 8.025058], [0.001132, 0.002864, 16.043747], [2.783506, 2.783535, 8.025058], [2.775234, 2.786953, 16.045613], [0.019142, -0.005641, 4.058797], [9e-06, 5.3e-05, 12.037587], [-0.03356, 0.064337, 20.06884], [2.78709, 2.776915, 3.96924], [2.783509, 2.783553, 12.037587], [2.799576, 2.867056, 20.072184], [2.80477, -0.014646, 2.022591], [2.783514, 4.3e-05, 10.034106], [2.77213, 0.017923, 18.026914], [-0.015826, 2.770796, 2.021428], [1.9e-05, 2.783554, 10.034103], [-0.00704, 2.791636, 18.035342], [2.789787, -0.0016, 6.021143], [2.783504, 6.2e-05, 14.041068], [5.568076, 2.782189, 6.021102], [5.566999, 2.783551, 14.041071], [5.594779, 2.870974, 22.167791], [1.260376, 1.544833, 23.91102], [1.12446, 1.661534, 32.032158], [1.121295, 1.663494, 40.345546], [3.948291, 1.098819, 24.416105], [3.90796, 1.122158, 32.882154], [3.904607, 1.122039, 41.188568], [4.025316, 1.182048, -0.019655], [1.781793, 4.496389, 23.853356], [1.659074, 4.445034, 32.032158], [1.658583, 4.447809, 40.343711], [4.444328, 3.917145, 24.639592], [4.442574, 3.905658, 32.882154], [4.441784, 3.905698, 41.189353], [4.407436, 4.016509, -0.026351], [0.491123, 0.099373, 26.251256], [0.506116, 0.130666, 34.534805], [0.489186, 0.127059, 42.828488], [2.314536, 2.905415, 26.248399], [2.277418, 2.914166, 34.534805], [2.283965, 2.913976, 42.824012], [1.138194, 1.657108, 28.728525], [1.12446, 1.661534, 37.037452], [1.076799, 1.695063, 45.270549], [3.918075, 1.114903, 27.8736], [3.90796, 1.122158, 36.187457], [3.871276, 1.084235, 44.530646], [1.673914, 4.441564, 28.733336], [1.659074, 4.445034, 37.037452], [1.692229, 4.482899, 45.272881], [4.471037, 3.885166, 27.902172], [4.442574, 3.905658, 36.187457], [4.471183, 3.869227, 44.540898], [5.262878, 5.550498, 22.004598], [5.065021, 5.436652, 30.386577], [5.060918, 5.436526, 38.690104], [5.166799, 5.493717, 46.972749], [3.297193, 2.648485, 30.388544], [3.289616, 2.653026, 38.690104], [3.185028, 2.680801, 46.939597], [0.060788, -0.046181, 24.186347], [1.7e-05, 9.6e-05, 32.457156], [-0.006198, 0.000668, 40.754761], [2.781033, 2.781562, 24.203706], [2.783516, 2.783596, 32.457156], [2.785238, 2.784436, 40.755323], [2.785341, 2.814056, -0.016897], [0.007395, -0.007699, 28.310699], [1.7e-05, 9.6e-05, 36.612454], [0.013272, -0.005624, 44.88799], [2.805029, 2.784253, 28.314713], [2.783516, 2.783596, 36.612454], [2.758331, 2.779615, 44.89299], [2.861864, 5.374431, 26.199275], [2.846702, 5.358628, 34.534805], [2.835447, 5.357058, 42.833532], [5.539742, 2.566535, 26.23153], [5.50383, 2.575128, 34.534805], [5.506476, 2.573538, 42.836748], [2.752746, 0.208348, 22.264892], [2.724552, 0.207535, 30.380013], [2.72033, 0.208564, 38.690104], [2.754496, 0.18077, 46.957892], [0.070648, 2.990715, 30.373734], [0.063203, 2.992064, 38.690104], [-0.00875, 2.943806, 46.961965]]}}, "run_times": ["r²SCAN relaxation of a strained layer in the DFT code, 4 runs (20 atoms): 38 to 106 s each on 16 vCPUs (AMD EPYC, Intel Xeon).", "r²SCAN bands and permittivity of a strained layer in the DFT code, 2 runs (20 atoms): 63 to 102 s each on 16 vCPUs (Intel Xeon).", "r²SCAN, HSE06, dielectric-dependent hybrid and spin–orbit levels of a strained layer in the DFT code, 2 runs (20 atoms): 61 to 160 s each on 16 vCPUs (AMD EPYC).", "r²SCAN relaxation of the superlattice (120 atoms): 263 s on 16 vCPUs (AMD EPYC)."]}